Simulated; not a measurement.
{"formula": "HfSnS2", "space_group": "R-3m", "property": "band gap", "method": {"name": "HSE06, without phonons or spin–orbit coupling, but for the values that name the coupling", "program": "dft", "known_error": "In our tests HSE06 closed several narrow gaps, of up to 0.3 eV, and an optical one of 0.75 eV. A zero can also be false where the real crystal has a lower symmetry."}, "notes": ["The calculation keeps the crystal's symmetry, so it could miss a gap that needs orbitals or charges to order, or atoms to pair."], "structure": {"cell": {"a": 3.535, "c": 26.303}, "sites": [["Hf", "3a", 0, 0, 0], ["Sn", "3b", 0, 0, 0.5], ["S", "6c", 0, 0, 0.3909]], "relaxed_in": "r²SCAN", "starting_structure": "a calculated one from the Alexandria database"}, "values": {"band_gap_eV": 0.0, "band_gap_with_spin_orbit_eV": 0.0}, "ground_state": {"method": "r²SCAN", "program": "dft", "energy_above_hull_meV_per_atom": 144, "band_gap_eV": 0.0, "band_gap_with_spin_orbit_eV": 0.0, "magnetic_order": "none"}, "notes_on_the_results": {"notes": ["When HSE06 is made self-consistent with spin–orbit coupling, there is still no gap."]}, "run_times": {"this_property": ["HSE06 single point with band energies (4 atoms, 169 k-points, bands at 3 k-points): 10 s on 16 vCPUs (AMD EPYC).", "r²SCAN+SOC single point with band energies (4 atoms, 432 k-points, with a search for the band edges over many further k-points): 7 s on 16 vCPUs (AMD EPYC).", "HSE06+SOC single point with band energies (4 atoms, 169 k-points, bands at 3 k-points): 57 s on 16 vCPUs (AMD EPYC).", "Together these used 20 vCPU-minutes."]}}